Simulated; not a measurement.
{"formula": "Cu2Sc2Ge4O13", "space_group": "P2_1/m", "property": "lattice thermal conductivity", "of": {"temperature_K": 300}, "method": {"name": "the phonons' Boltzmann equation with three-phonon, four-phonon and isotope scattering but none by spins, and wave-like tunnelling between branches, on forces from r²SCAN", "program": "The DFT code, phono3py 4.13 and FourPhonon 1.3, with our own scripts for the force constants", "known_error": "In our test of r²SCAN near 300 K on 44 crystals that are bonded in three dimensions, it lay typically 13% above single crystals' measured values and 50% above polycrystals', and one in ten was off by a factor of 2. None of those was a metal or a magnet, or held hydrogen."}, "notes": ["The conductivity is a mean over directions, for the perfect lattice as it is at 0 K, whether or not that survives to this temperature.", "The force constants were fitted to the forces in 70 randomly displaced supercells, with Born charges found by perturbation theory with PBEsol+U, on the crystal as relaxed in that, with a U of 7 eV on Cu.", "The forces are those of the antiferromagnetic state that was calculated, at 0 K. Heat that the spins carry is left out, and so is their scattering of phonons. That scattering would lower the lattice's part, above all where the spins are disordered. In our test at 300 K, MnF₂, MnO and MnTe, and NiO and Fe₂O₃ with a U, came out at 0.7 to 1.4 times their measured conductivities, but Cr₂O₃ at 3.4 times.", "The strongest bonds set the cubic forces' share, which says little of a loosely held atom.", "The carriers' medians are weighted by the heat that each mode carries, and that of the free path needn't be the product of the other two. These medians follow whichever modes still carry the heat, so more scattering can raise them.", "Branches are counted from the lowest at each wavevector.", "The phonons' mesh has 105 wavevectors, and a listed mode's share of the heat is that of all its equivalent wavevectors together. The modes nearest Γ also stand for the longer waves that the mesh misses, so their shares, and those of the lowest frequencies, depend on the mesh. The four-phonon rates are sampled at random, so the lifetime and share of a mode that is scattered mostly that way can be far off.", "Tunnelling between branches is in the conductivity, and is left out of the shares of the heat and of the medians.", "An element's sites are numbered in the order in which the structure lists them.", "The heat capacity and the diffusivity too are the vibrations' alone.", "Wavevectors q are in the reciprocal axes of the conventional cell.", "The remaining notes are on the crystal's structure and ground state.", "r²SCAN can choose the wrong magnetic order, or give one to a crystal that really has none."], "caution": "The crystal's structure or ground state is in some doubt; see the notes after the results.", "structure": {"cell": {"a": 4.909, "b": 8.733, "c": 12.343, "beta": 95.83}, "sites": [["Cu", "4f", 0.0473, 0.0028, 0.1233], ["Sc", "4f", 0.0472, 0.5607, 0.3723], ["Ge", "2e", 0.3997, 0.25, 0.4856], ["Ge", "2e", 0.5048, 0.25, 0.7682], ["Ge", "2e", 0.6052, 0.25, 0.0071], ["Ge", "2e", 0.6698, 0.25, 0.2473], ["O", "2e", 0.209, 0.25, 0.6773], ["O", "2e", 0.3595, 0.25, 0.894], ["O", "2e", 0.44, 0.25, 0.1269], ["O", "2e", 0.4513, 0.25, 0.3475], ["O", "2e", 0.7111, 0.25, 0.5671], ["O", "4f", 0.1271, 0.585, 0.7495], ["O", "4f", 0.1944, 0.5848, 0.9958], ["O", "4f", 0.21, 0.0821, 0.4959], ["O", "4f", 0.2894, 0.5871, 0.2403]], "relaxed_in": "r²SCAN", "starting_structure": "a measured one from the Crystallography Open Database"}, "values": {"conductivity_W_per_m_K": 3.6, "conductivity_by_axis_W_per_m_K": {"a": 3.1, "b": 3.1, "c": 4.6}, "isotopically_pure_conductivity_W_per_m_K": 3.6, "conductivity_in_100_nm_grains_W_per_m_K": 2.5, "conductivity_by_axis_within_one_100_nm_grain_W_per_m_K": {"a": 2.1, "b": 2.2, "c": 3.2}, "frequency_below_which_heat_is_carried_in_100_nm_grains_cm-1": {"50%": 68, "90%": 258}, "percent_of_heat_by_the_lowest_three_branches_in_100_nm_grains": 45, "lattice_thermal_diffusivity_mm2_per_s": 1.5, "isochoric_heat_capacity_MJ_per_m3_K": 2.41, "heat_carriers": {"median_free_path_nm": 58, "median_speed_km_per_s": 2.6, "median_lifetime_ps": 14, "percent_of_heat_capacity_that_carries_half_the_heat": 0.39}, "frequency_below_which_heat_is_carried_cm-1": {"50%": 48, "90%": 201}, "percent_of_heat_by_frequency_cm-1": {"0 to 50": 53, "50 to 100": 26, "100 to 150": 6, "150 to 200": 4, "200 to 250": 3, "250 to 300": 2, "over 300": 5}, "percent_of_heat_by_branch": {"1": 18, "2": 31, "3": 8, "4": 3, "5": 3, "6": 13, "7 to 126": 23}, "modes_that_carry_the_most_heat": [{"branch": 6, "at": "q = (0, 0, 1/3)", "equivalent_wavevectors": 2, "frequency_cm-1": 69, "speed_km_per_s": 7.0, "lifetime_ps": 14, "percent_of_heat": 6.8}, {"branch": 2, "at": "q = (0, 0, 1/3)", "equivalent_wavevectors": 2, "frequency_cm-1": 31, "speed_km_per_s": 3.4, "lifetime_ps": 44, "percent_of_heat": 5.2}, {"branch": 2, "at": "q = (0, 1/5, 0)", "equivalent_wavevectors": 2, "frequency_cm-1": 24, "speed_km_per_s": 3.2, "lifetime_ps": 64, "percent_of_heat": 5.0}, {"branch": 2, "at": "q = (1/7, 0, 0)", "equivalent_wavevectors": 2, "frequency_cm-1": 33, "speed_km_per_s": 3.5, "lifetime_ps": 34, "percent_of_heat": 4.3}, {"branch": 6, "at": "q = (0, 1/5, 1/3)", "equivalent_wavevectors": 4, "frequency_cm-1": 74, "speed_km_per_s": 5.2, "lifetime_ps": 9.2, "percent_of_heat": 3.9}, {"branch": 3, "at": "q = (1/7, 0, 0)", "equivalent_wavevectors": 2, "frequency_cm-1": 48, "speed_km_per_s": 4.1, "lifetime_ps": 22, "percent_of_heat": 3.8}, {"branch": 2, "at": "q = (1/7, 1/5, 0)", "equivalent_wavevectors": 4, "frequency_cm-1": 38, "speed_km_per_s": 3.1, "lifetime_ps": 24, "percent_of_heat": 3.7}, {"branch": 1, "at": "q = (0, 0, 1/3)", "equivalent_wavevectors": 2, "frequency_cm-1": 26, "speed_km_per_s": 2.8, "lifetime_ps": 40, "percent_of_heat": 3.1}], "heat_capacity_weighted_anharmonic_linewidth_percent_of_frequency": 2.3, "cubic_forces_at_classical_thermal_displacements_percent_of_harmonic": 15, "four_phonon_percent_of_heat_carrying_phonons_scattering": 17, "tunnelling_percent_of_conductivity": 17}, "ground_state": {"method": "r²SCAN", "program": "dft", "energy_above_hull_meV_per_atom": 16, "magnetic_order": "antiferromagnetic"}, "notes_on_the_results": {"notes": ["The conductivity would be 23% higher without four-phonon scattering, and unchanged in the relaxation-time approximation.", "Our own correction for the longest sound waves, which phono3py's mesh samples poorly, gives 19% of the conductivity.", "The grains' walls are taken to scatter every phonon. The conductivity in grains includes 0.62 W/(m K) of tunnelling, which was calculated again with the walls' scattering added to the modes' widths. The values by axis within one grain include tunnelling.", "Tunnelling isn't calculated again for the mean values without four-phonon scattering and with one isotope of each element, but is held at 0.62 W/(m K).", "By the fitted force constants, the lowest optical mode at Γ is 46 cm⁻¹, with 60% of its kinetic energy on Cu and 31% on O (22% on O7); and the lowest mode of the waves that double the cell, at q = (0, 0, 1/2), is 37 cm⁻¹, moving the atoms mostly along b, with 54% of its kinetic energy on Cu, 27% on O (20% on O7) and 19% on Ge (13% on Ge3). Under 40 cm⁻¹ the fit can be off by tens of cm⁻¹, and can hide a weak instability. A mode can be low because its atoms are heavy, so these shares needn't show which atom is held most loosely.", "A separate calculation of its harmonic spectrum, by frozen waves, found no imaginary mode at its own wavevectors.", "The remaining notes are on the crystal's structure and ground state.", "Without a U, the gap in r²SCAN of a compound with moments on an open d shell can be several times too narrow."]}, "run_times": {"this_property": ["Drawing of randomly displaced supercells: 7 s on 4 vCPUs (AMD EPYC).", "r²SCAN single point, 74 runs (spin-polarised): from 67 s (210 atoms, 2 k-points) to 4.3 min (210 atoms, 2×2×2 k-mesh) on 16 vCPUs, summing to 2.3 h.", "PBEsol+U single point, 3 runs (42 atoms, spin-polarised): from 18 s (20 k-points) to 58 s (72 k-points) on 16 vCPUs (AMD EPYC), summing to 94 s.", "PBEsol+U search for the lowest filling of the orbitals (42 atoms, 6 k-points, spin-polarised, light settings): 1.8 min on 4 vCPUs (AMD EPYC).", "PBEsol+U relaxation (42 atoms, 20 k-points, spin-polarised, 6 steps): 43 s on 16 vCPUs (AMD EPYC).", "PBEsol+U single point with band energies, 3 runs (42 atoms, 72 k-points, spin-polarised): from 58 s (bands at 20 k-points) to 93 s (bands at 52 k-points) on 16 vCPUs (AMD EPYC), summing to 3.6 min.", "PBEsol+U DFPT permittivity and Born charges with their ground state (42 atoms, 36 k-points, further k-points of its own for the field's response, spin-polarised): 3.0 min on 16 vCPUs (AMD EPYC).", "phono3py and FourPhonon, phonon Boltzmann transport with three-phonon scattering and randomly sampled four-phonon processes, after a fit of force constants to given forces (42 atoms, 105 three-phonon q-points): 18 min on 16 vCPUs (AMD EPYC).", "Together these used 43 vCPU-hours."]}}